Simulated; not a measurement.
{"pair": "Pd–Tl", "atomic_numbers": [46, 81], "series": ["Short-range repulsion between Pd and another atom", "Short-range repulsion between Tl and another atom"], "about": "The energy of two neutral atoms as they're pushed together, over that of the separate atoms in the same method. It sets how an ion scatters and slows in plasma etching, sputtering and implantation. Each value is that of the lowest electronic state found with the nuclei at rest. A real collision can be too fast to stay in that state, and can eject electrons, and in a solid the neighbours change the last few eV.", "method": "All-electron calculations in PySCF, spin-unrestricted, with scalar relativity (spin-free X2C), Gaussian nuclei, density fitting and no spin–orbit coupling. The basis is Dyall's uncontracted all-electron triple-zeta one, to which we added even-tempered diffuse functions, and d and f functions in its gaps. It has no counterpoise correction. Of the functionals, r²SCAN is the main one, and only ωB97M-V has a term for dispersion.", "search": "At each distance r²SCAN searched the spins and the numbers of filled σ, π, δ and φ orbitals, in the like double-zeta basis, with real orbitals and the symmetry C2v. It moved one electron at a time, tried the neighbouring distances' configurations and orbitals, and tried opposite spins on the two atoms. The other methods ranked up to twelve of its configurations within 2 eV of its lowest, in that basis. Its own lowest few and each of theirs were then run in the triple-zeta basis, where each method gives its lowest. They all start from r²SCAN's orbitals, so they can miss a state that it puts higher or lacks, as where Hartree–Fock would part the two spins further, or slide into another of the same symmetry. No solution's stability was tested, so one may be a saddle point, and too high. For each free atom, up to eight within 2 eV were run in every method. A d-block atom was also run from every high-spin filling of its s and d orbitals, and of their hybrids. Under about 100 eV, Hartree–Fock then made a like search of its own for the pair, and gives the lower of its two results. MP2 and CCSD(T) weren't run on that search's states.", "correlated_methods": "CCSD(T) is unrestricted MP2 in the triple-zeta basis, plus the difference between CCSD(T) and MP2 in the double-zeta one, without its highest empty orbitals. For the pair it's the lowest over the configurations that are lowest in r²SCAN, ωB97M-V or MP2. A run with an amplitude over 0.6 has broken down, and isn't counted, for the pair or for an atom. CCSD(T) also needs the same Hartree–Fock determinant in both bases. So under 100 eV it isn't given where a jump in the difference between their MP2 correlation energies suggests otherwise, as at about 0.2% of points. MP2 and CCSD(T) correlate the outer 23 of the 127 electrons, and are given only at distances where a gap still lies between those and the rest. In MP2 tests of four heavy pairs that freeze shallow shells, that raised the repulsion by up to 4% at 20 to 110 eV, and by up to 16% at a few eV.", "formulas": "ZBL, Kr–C and Molière aren't calculations of this pair. They're the general screened Coulomb formulas that simulators of sputtering and implantation use, with the last two on Firsov's screening length, as in SDTrimSP's manual (Mutzke et al., report IPP 2019-02).", "numerical_checks": "A sample of 89 pairs was searched again, about twice as widely. Atoms with open d shells are the hardest to search, and there is one such atom in 39 of those pairs, and two in 14. Of the sample's 1845 distances, the second search was over 0.05 eV lower at 5 (at worst by 0.08 eV, for Mg–La at 2.2 Å, or 4% of its energy of 2.11 eV), and the first at 4 (at worst by 0.12 eV, for Br–Zr at 2 Å, or 7.1% of its energy of -1.67 eV). At 24 test geometries of 12 pairs, a much finer grid, exact integrals on the same density, and dropping fewer nearly dependent functions each moved r²SCAN's repulsion by at most 0.004 eV, and at most 0.7%.", "lab_check": "This sort of pair hasn't been checked against measurements, which we have only for pairs of noble gases. Pairs of noble gases missed our check against 26 curves of 14 pairs, which were fitted to the scattering of fast beams between 1954 and 1974, and mostly come from one review (Leonas, Sov. Phys. Usp. 15, 266 (1973)). At the middles of those curves, from 0.4 to 78 eV, r²SCAN's closest approach is off by a mean 5.4% (the mark was 5%, the signed mean is +3.7% and the worst 13%), CCSD(T)'s by 5.4% and the ZBL formula's by 9.7%. In its changes between pairs, of a mean 0.61 Å, r²SCAN is off by 21% (the mark was a third), with the right sign in 219 of the 222 over 0.1 Å.", "doubts": ["All the methods lack spin–orbit coupling, which is strong in Tl. In rough tests of six pairs with W, Pt, Pb or Bi (smeared r²SCAN without spin, in the double-zeta basis), it raised the repulsion by 8 to 48% at 2 to 5 eV, and moved it by up to 5% near 35 eV, and by at most 0.6% over 200 eV. So the last few eV are probably too low, and the free atom's spin needn't be the real one's."], "free_atoms_in_r²SCAN": {"Pd": {"spin": 0, "highest_filled_level_eV": -4.03, "spin_in_other_methods": {"Hartree–Fock": 2}}, "Tl": {"spin": 1, "highest_filled_level_eV": -2.89}}, "energies_eV": [{"distance_Å": 0.4, "r²SCAN": 8281.3, "LDA": 8259.0, "PBE0": 8275.7, "ωB97M-V": 8280.9, "Hartree–Fock": 8291.9, "ZBL": 9001.9, "Kr–C": 7831.7, "Molière": 9486.3}, {"distance_Å": 0.45, "r²SCAN": 5778.1, "LDA": 5760.2, "PBE0": 5774.1, "ωB97M-V": 5778.4, "Hartree–Fock": 5787.4, "ZBL": 6342.2, "Kr–C": 5447.4, "Molière": 6855.2}, {"distance_Å": 0.5, "r²SCAN": 4159.3, "LDA": 4145.0, "PBE0": 4156.6, "ωB97M-V": 4160.2, "Hartree–Fock": 4166.9, "ZBL": 4571.1, "Kr–C": 3875.2, "Molière": 5028.5}, {"distance_Å": 0.6, "r²SCAN": 2313.0, "LDA": 2301.8, "PBE0": 2311.1, "ωB97M-V": 2313.9, "Hartree–Fock": 2320.6, "ZBL": 2503.2, "Kr–C": 2068.2, "Molière": 2793.5}, {"distance_Å": 0.7, "r²SCAN": 1336.3, "LDA": 1327.3, "PBE0": 1334.8, "ωB97M-V": 1337.1, "Hartree–Fock": 1342.4, "ZBL": 1445.2, "Kr–C": 1163.9, "Molière": 1599.1}, {"distance_Å": 0.8, "r²SCAN": 789.5, "LDA": 782.9, "PBE0": 788.6, "ωB97M-V": 790.4, "Hartree–Fock": 794.2, "ZBL": 868.1, "Kr–C": 680.1, "Molière": 935.0}, {"distance_Å": 0.9, "r²SCAN": 484.6, "LDA": 479.6, "PBE0": 484.1, "ωB97M-V": 485.5, "Hartree–Fock": 488.5, "MP2": 486.9, "CCSD(T)": 487.2, "ZBL": 538.2, "Kr–C": 408.3, "Molière": 555.5}, {"distance_Å": 1.0, "r²SCAN": 307.7, "LDA": 304.2, "PBE0": 307.7, "ωB97M-V": 309.1, "Hartree–Fock": 311.2, "MP2": 309.8, "CCSD(T)": 310.2, "ZBL": 342.7, "Kr–C": 249.9, "Molière": 334.1}, {"distance_Å": 1.1, "r²SCAN": 198.9, "LDA": 196.1, "PBE0": 199.2, "ωB97M-V": 200.4, "Hartree–Fock": 202.6, "MP2": 200.4, "CCSD(T)": 201.0, "ZBL": 223.4, "Kr–C": 155.2, "Molière": 203.0}, {"distance_Å": 1.2, "r²SCAN": 129.6, "LDA": 127.3, "PBE0": 130.0, "ωB97M-V": 131.1, "Hartree–Fock": 132.9, "MP2": 130.7, "CCSD(T)": 131.3, "ZBL": 148.8, "Kr–C": 97.51, "Molière": 124.4}, {"distance_Å": 1.3, "r²SCAN": 85.01, "LDA": 82.61, "PBE0": 85.57, "ωB97M-V": 86.52, "Hartree–Fock": 88.42, "MP2": 85.73, "CCSD(T)": 86.41, "ZBL": 101.0, "Kr–C": 61.78, "Molière": 76.75}, {"distance_Å": 1.4, "r²SCAN": 55.1, "LDA": 53.11, "PBE0": 55.66, "ωB97M-V": 56.47, "Hartree–Fock": 59.03, "MP2": 55.34, "CCSD(T)": 56.27, "ZBL": 69.74, "Kr–C": 39.42, "Molière": 47.63}, {"distance_Å": 1.5, "r²SCAN": 34.91, "LDA": 33.15, "PBE0": 35.48, "ωB97M-V": 36.32, "Hartree–Fock": 38.55, "MP2": 34.82, "CCSD(T)": 35.68, "ZBL": 48.93, "Kr–C": 25.3, "Molière": 29.71}, {"distance_Å": 1.6, "r²SCAN": 21.5, "LDA": 20.02, "PBE0": 22.08, "ωB97M-V": 22.82, "Hartree–Fock": 24.87, "MP2": 21.36, "CCSD(T)": 22.15, "ZBL": 34.81, "Kr–C": 16.32, "Molière": 18.62}, {"distance_Å": 1.8, "r²SCAN": 6.972, "LDA": 5.84, "PBE0": 7.529, "ωB97M-V": 8.127, "Hartree–Fock": 9.862, "MP2": 6.852, "CCSD(T)": 7.502, "ZBL": 18.26, "Kr–C": 6.87, "Molière": 7.394}, {"distance_Å": 2.0, "r²SCAN": 0.882, "LDA": -0.029, "PBE0": 1.412, "ωB97M-V": 1.901, "Hartree–Fock": 3.435, "MP2": 0.912, "CCSD(T)": 1.38, "ZBL": 9.956, "Kr–C": 2.93, "Molière": 2.973}, {"distance_Å": 2.2, "r²SCAN": -1.495, "LDA": -2.254, "PBE0": -0.998, "ωB97M-V": -0.583, "Hartree–Fock": 0.778, "MP2": -1.305, "CCSD(T)": -1.005, "ZBL": 5.585, "Kr–C": 1.262, "Molière": 1.207}, {"distance_Å": 2.4, "r²SCAN": -2.26, "LDA": -2.911, "PBE0": -1.799, "ωB97M-V": -1.429, "Hartree–Fock": -0.232, "MP2": -1.944, "CCSD(T)": -1.776, "ZBL": 3.201, "Kr–C": 0.548, "Molière": 0.494}], "closest_approach": {"about": "The turning point of a head-on collision with that energy in the centre-of-mass frame, by interpolating each method's energies.", "values": [{"energy_eV": 1, "distance_Å": {"r²SCAN": 1.993, "LDA": 1.947, "PBE0": 2.024, "ωB97M-V": 2.053, "Hartree–Fock": 2.175, "MP2": 1.995, "CCSD(T)": 2.022, "ZBL": 2.836, "Kr–C": 2.256, "Molière": 2.242}, "formulas'_errors_in_%_of_r²SCAN's_distance": {"ZBL": 42.2, "Kr–C": 13.2, "Molière": 12.5}, "of_the_methods_but_Hartree–Fock": {"spread_in_%_of_r²SCAN's_distance": 5.3, "against_ZBL": "all stop the atoms closer together"}}, {"energy_eV": 3, "distance_Å": {"r²SCAN": 1.908, "LDA": 1.875, "PBE0": 1.928, "ωB97M-V": 1.948, "Hartree–Fock": 2.023, "MP2": 1.906, "CCSD(T)": 1.926, "ZBL": 2.424, "Kr–C": 1.994, "Molière": 1.998}, "formulas'_errors_in_%_of_r²SCAN's_distance": {"ZBL": 27.0, "Kr–C": 4.5, "Molière": 4.7}, "of_the_methods_but_Hartree–Fock": {"spread_in_%_of_r²SCAN's_distance": 3.9, "against_ZBL": "all stop the atoms closer together"}}, {"energy_eV": 10, "distance_Å": {"r²SCAN": 1.741, "LDA": 1.721, "PBE0": 1.751, "ωB97M-V": 1.763, "Hartree–Fock": 1.797, "MP2": 1.739, "CCSD(T)": 1.751, "ZBL": 1.998, "Kr–C": 1.713, "Molière": 1.734}, "formulas'_errors_in_%_of_r²SCAN's_distance": {"ZBL": 14.8, "Kr–C": -1.6, "Molière": -0.4}, "of_the_methods_but_Hartree–Fock": {"spread_in_%_of_r²SCAN's_distance": 2.4, "against_ZBL": "all stop the atoms closer together"}}, {"energy_eV": 30, "distance_Å": {"r²SCAN": 1.532, "LDA": 1.52, "PBE0": 1.536, "ωB97M-V": 1.542, "Hartree–Fock": 1.558, "MP2": 1.531, "CCSD(T)": 1.537, "ZBL": 1.645, "Kr–C": 1.461, "Molière": 1.498}, "formulas'_errors_in_%_of_r²SCAN's_distance": {"ZBL": 7.4, "Kr–C": -4.6, "Molière": -2.2}, "of_the_methods_but_Hartree–Fock": {"spread_in_%_of_r²SCAN's_distance": 1.4, "against_ZBL": "all stop the atoms closer together"}}, {"energy_eV": 100, "distance_Å": {"r²SCAN": 1.262, "LDA": 1.256, "PBE0": 1.263, "ωB97M-V": 1.265, "Hartree–Fock": 1.27, "MP2": 1.264, "CCSD(T)": 1.265, "ZBL": 1.303, "Kr–C": 1.195, "Molière": 1.245}, "formulas'_errors_in_%_of_r²SCAN's_distance": {"ZBL": 3.3, "Kr–C": -5.3, "Molière": -1.3}, "of_the_methods_but_Hartree–Fock": {"spread_in_%_of_r²SCAN's_distance": 0.7, "against_ZBL": "all stop the atoms closer together"}}, {"energy_eV": 300, "distance_Å": {"r²SCAN": 1.006, "LDA": 1.003, "PBE0": 1.006, "ωB97M-V": 1.007, "Hartree–Fock": 1.008, "MP2": 1.007, "CCSD(T)": 1.008, "ZBL": 1.031, "Kr–C": 0.962, "Molière": 1.021}, "formulas'_errors_in_%_of_r²SCAN's_distance": {"ZBL": 2.5, "Kr–C": -4.3, "Molière": 1.6}, "of_the_methods_but_Hartree–Fock": {"spread_in_%_of_r²SCAN's_distance": 0.4, "against_ZBL": "all stop the atoms closer together"}}, {"energy_eV": 1000, "distance_Å": {"r²SCAN": 0.754, "LDA": 0.753, "PBE0": 0.754, "ωB97M-V": 0.754, "Hartree–Fock": 0.755, "ZBL": 0.772, "Kr–C": 0.728, "Molière": 0.787}, "formulas'_errors_in_%_of_r²SCAN's_distance": {"ZBL": 2.3, "Kr–C": -3.5, "Molière": 4.4}, "of_the_methods_but_Hartree–Fock": {"spread_in_%_of_r²SCAN's_distance": 0.2, "against_ZBL": "all stop the atoms closer together"}}, {"energy_eV": 3000, "distance_Å": {"r²SCAN": 0.554, "LDA": 0.554, "PBE0": 0.554, "ωB97M-V": 0.554, "Hartree–Fock": 0.555, "ZBL": 0.569, "Kr–C": 0.54, "Molière": 0.588}, "formulas'_errors_in_%_of_r²SCAN's_distance": {"ZBL": 2.6, "Kr–C": -2.7, "Molière": 6.0}, "of_the_methods_but_Hartree–Fock": {"spread_in_%_of_r²SCAN's_distance": 0.1, "against_ZBL": "all stop the atoms closer together"}}]}, "momentum_transfer_cross_section": {"about": "The classical scattering integral of 1 − cos θ over the impact area, at that energy in the centre-of-mass frame, by our own quadrature. A calculated curve counts only where it's positive, so the pair's attraction is left out. The nuclear stopping is the energy that the moving atom loses to one at rest, integrated over the impact area, and so is that area times half its loss in a head-on collision. It's for the elements' mean masses, and leaves out electronic stopping.", "values": [{"energy_eV": 100, "area_Å²": {"r²SCAN": 5.7, "LDA": 5.65, "PBE0": 5.72, "ωB97M-V": 5.74, "Hartree–Fock": 5.79, "MP2": 5.71, "CCSD(T)": 5.74, "ZBL": 6.11, "Kr–C": 5.05, "Molière": 5.42}, "formulas'_errors_in_%_of_r²SCAN's_area": {"ZBL": 7.2, "Kr–C": -11.4, "Molière": -4.9}, "nuclear_stopping": {"Pd on Tl": {"energy_in_the_laboratory_eV": 152, "eV_Å²": {"r²SCAN": 391.0, "ZBL": 419.0}}, "Tl on Pd": {"energy_in_the_laboratory_eV": 292, "eV_Å²": {"r²SCAN": 750.0, "ZBL": 804.0}}}}, {"energy_eV": 300, "area_Å²": {"r²SCAN": 3.73, "LDA": 3.71, "PBE0": 3.74, "ωB97M-V": 3.74, "Hartree–Fock": 3.75, "MP2": 3.75, "CCSD(T)": 3.75, "ZBL": 3.89, "Kr–C": 3.36, "Molière": 3.74}, "formulas'_errors_in_%_of_r²SCAN's_area": {"ZBL": 4.2, "Kr–C": -10.0, "Molière": 0.0}, "nuclear_stopping": {"Pd on Tl": {"energy_in_the_laboratory_eV": 456, "eV_Å²": {"r²SCAN": 767.0, "ZBL": 799.0}}, "Tl on Pd": {"energy_in_the_laboratory_eV": 876, "eV_Å²": {"r²SCAN": 1470.0, "ZBL": 1540.0}}}}, {"energy_eV": 1000, "area_Å²": {"r²SCAN": 2.15, "LDA": 2.14, "PBE0": 2.15, "ωB97M-V": 2.15, "Hartree–Fock": 2.15, "ZBL": 2.24, "Kr–C": 1.99, "Molière": 2.3}, "formulas'_errors_in_%_of_r²SCAN's_area": {"ZBL": 4.4, "Kr–C": -7.4, "Molière": 7.1}, "nuclear_stopping": {"Pd on Tl": {"energy_in_the_laboratory_eV": 1521, "eV_Å²": {"r²SCAN": 1470.0, "ZBL": 1540.0}}, "Tl on Pd": {"energy_in_the_laboratory_eV": 2921, "eV_Å²": {"r²SCAN": 2820.0, "ZBL": 2950.0}}}}, {"energy_eV": 3000, "area_Å²": {"r²SCAN": 1.21, "LDA": 1.21, "PBE0": 1.21, "ωB97M-V": 1.21, "Hartree–Fock": 1.21, "ZBL": 1.26, "Kr–C": 1.13, "Molière": 1.34}, "formulas'_errors_in_%_of_r²SCAN's_area": {"ZBL": 4.4, "Kr–C": -6.4, "Molière": 11.0}, "nuclear_stopping": {"Pd on Tl": {"energy_in_the_laboratory_eV": 4562, "eV_Å²": {"r²SCAN": 2480.0, "ZBL": 2590.0}}, "Tl on Pd": {"energy_in_the_laboratory_eV": 8762, "eV_Å²": {"r²SCAN": 4770.0, "ZBL": 4980.0}}}}]}, "electronic_states": {"about": "In r²SCAN. The screening is the energy as a share of the bare nuclei's repulsion. The spin is the excess of electrons with one spin over those with the other, or 2S. Where S² is well over S(S + 1), the determinant mixes several spin states, and its spin needn't be the true ground state's. Other methods' spins are given where their lowest configuration's differs. A dipole is positive if the second atom's end is. The next configuration's energy is over the lowest's, and is given only where one that was run lies within 1 eV. It has to differ in its numbers of σ, π, δ or φ electrons, or of doubly filled orbitals.", "values": [{"distance_Å": 0.4, "screening": 0.0617, "electrons": "43 σ, 52 π, 24 δ, 8 φ", "spin": 1, "S²": 0.76, "highest_filled_level_eV": -5.27, "dipole_D": 0.1, "next_configuration_eV": 0.73, "starts_tried": 8}, {"distance_Å": 0.45, "screening": 0.0485, "electrons": "44 σ, 51 π, 24 δ, 8 φ", "spin": 1, "S²": 0.76, "highest_filled_level_eV": -4.87, "dipole_D": -2.76, "next_configuration_eV": 0.06, "starts_tried": 18}, {"distance_Å": 0.5, "screening": 0.0388, "electrons": "45 σ, 52 π, 24 δ, 6 φ", "spin": 1, "S²": 1.76, "highest_filled_level_eV": -5.69, "dipole_D": -0.94, "spin_in_other_methods": {"LDA": 3, "PBE0": 3, "ωB97M-V": 3, "Hartree–Fock": 3}, "next_configuration_eV": 0.8, "starts_tried": 20}, {"distance_Å": 0.6, "screening": 0.0259, "electrons": "46 σ, 52 π, 24 δ, 5 φ", "spin": 1, "S²": 0.75, "highest_filled_level_eV": -3.0, "dipole_D": 2.23, "starts_tried": 12}, {"distance_Å": 0.7, "screening": 0.0174, "electrons": "46 σ, 53 π, 24 δ, 4 φ", "spin": 1, "S²": 0.76, "highest_filled_level_eV": -2.49, "dipole_D": 1.97, "starts_tried": 12}, {"distance_Å": 0.8, "screening": 0.0118, "electrons": "46 σ, 53 π, 24 δ, 4 φ", "spin": 1, "S²": 0.76, "highest_filled_level_eV": -3.42, "dipole_D": 1.56, "starts_tried": 11}, {"distance_Å": 0.9, "screening": 0.00813, "electrons": "46 σ, 53 π, 24 δ, 4 φ", "spin": 1, "S²": 0.75, "highest_filled_level_eV": -5.33, "dipole_D": 1.58, "next_configuration_eV": 0.34, "starts_tried": 11}, {"distance_Å": 1.0, "screening": 0.00573, "electrons": "45 σ, 54 π, 24 δ, 4 φ", "spin": 3, "S²": 3.76, "highest_filled_level_eV": -6.41, "dipole_D": -0.96, "starts_tried": 13}, {"distance_Å": 1.1, "screening": 0.00408, "electrons": "45 σ, 54 π, 24 δ, 4 φ", "spin": 3, "S²": 3.76, "highest_filled_level_eV": -5.91, "dipole_D": -0.81, "starts_tried": 13}, {"distance_Å": 1.2, "screening": 0.0029, "electrons": "45 σ, 54 π, 24 δ, 4 φ", "spin": 3, "S²": 3.76, "highest_filled_level_eV": -5.56, "dipole_D": -0.03, "next_configuration_eV": 0.84, "starts_tried": 15}, {"distance_Å": 1.3, "screening": 0.00206, "electrons": "46 σ, 53 π, 24 δ, 4 φ", "spin": 1, "S²": 0.76, "highest_filled_level_eV": -4.27, "dipole_D": 1.1, "spin_in_other_methods": {"Hartree–Fock": 3}, "next_configuration_eV": 0.15, "starts_tried": 15}, {"distance_Å": 1.4, "screening": 0.00144, "electrons": "46 σ, 53 π, 24 δ, 4 φ", "spin": 1, "S²": 0.78, "highest_filled_level_eV": -3.61, "dipole_D": 0.32, "next_configuration_eV": 0.23, "starts_tried": 19}, {"distance_Å": 1.5, "screening": 0.000976, "electrons": "47 σ, 52 π, 24 δ, 4 φ", "spin": 1, "S²": 0.76, "highest_filled_level_eV": -3.67, "dipole_D": 1.17, "next_configuration_eV": 0.38, "starts_tried": 11}, {"distance_Å": 1.6, "screening": 0.000641, "electrons": "47 σ, 52 π, 24 δ, 4 φ", "spin": 1, "S²": 0.76, "highest_filled_level_eV": -3.78, "dipole_D": 1.16, "next_configuration_eV": 0.74, "starts_tried": 8}, {"distance_Å": 1.8, "screening": 0.000234, "electrons": "47 σ, 52 π, 24 δ, 4 φ", "spin": 1, "S²": 0.76, "highest_filled_level_eV": -3.93, "dipole_D": 0.96, "starts_tried": 14}, {"distance_Å": 2.0, "screening": 3.29e-05, "electrons": "47 σ, 52 π, 24 δ, 4 φ", "spin": 1, "S²": 0.76, "highest_filled_level_eV": -4.01, "dipole_D": 0.77, "starts_tried": 13}, {"distance_Å": 2.2, "screening": -6.13e-05, "electrons": "47 σ, 52 π, 24 δ, 4 φ", "spin": 1, "S²": 0.76, "highest_filled_level_eV": -4.08, "dipole_D": 0.85, "starts_tried": 14}, {"distance_Å": 2.4, "screening": -0.000101, "electrons": "47 σ, 52 π, 24 δ, 4 φ", "spin": 1, "S²": 0.76, "highest_filled_level_eV": -4.09, "dipole_D": 1.09, "starts_tried": 14}]}, "convergence_with_the_basis": [{"distance_Å": 0.6, "r²SCAN_eV": {"double_zeta": 2339.1, "triple_zeta": 2313.0, "quadruple_zeta": 2302.9}, "triple_over_quadruple_in_%": 0.4}, {"distance_Å": 1.0, "r²SCAN_eV": {"double_zeta": 314.6, "triple_zeta": 307.7, "quadruple_zeta": 305.6}, "triple_over_quadruple_in_%": 0.7}, {"distance_Å": 1.5, "r²SCAN_eV": {"double_zeta": 35.6, "triple_zeta": 34.91, "quadruple_zeta": 34.82}, "triple_over_quadruple_in_%": 0.3}, {"distance_Å": 1.8, "r²SCAN_eV": {"double_zeta": 7.172, "triple_zeta": 6.972, "quadruple_zeta": 6.935}, "triple_over_quadruple_in_%": 0.5}], "against_VASP": {"about": "How close VASP's PAW files can come. These are other runs than those above: r²SCAN without spin and with Fermi smearing of 0.3 eV, for the pair and its atoms, so that both codes treat spin and occupations alike. The values are free energies. VASP had its PBE-made files, a cubic box of 11 Å and the stated cutoff. Its error is against PySCF with all electrons, and includes those of its frozen cores, its overlapping spheres, its cutoff and its box, and that of PySCF's basis. The box's reached 3.5% in tests with Cs, at 3 eV. VASP's error is given as a percentage only where the all-electron repulsion is over 3 eV. A null is a run that didn't converge or finish, as VASP's may not where its spheres overlap far.", "values": [{"distance_Å": 1.1, "all_electrons_eV": 200.0, "VASP_eV": {"Pd and Tl at 400 eV": 1.933, "Pd_pv and Tl_d at 400 eV": 121.4, "Pd_sv_GW and Tl_sv_GW at 900 eV": 220.2}, "error_in_%": {"Pd and Tl at 400 eV": -99.0, "Pd_pv and Tl_d at 400 eV": -39.3, "Pd_sv_GW and Tl_sv_GW at 900 eV": 10.1}}, {"distance_Å": 1.2, "all_electrons_eV": 130.5, "VASP_eV": {"Pd and Tl at 400 eV": -0.546, "Pd_pv and Tl_d at 400 eV": 82.57, "Pd_sv_GW and Tl_sv_GW at 900 eV": 139.1}, "error_in_%": {"Pd and Tl at 400 eV": -100.4, "Pd_pv and Tl_d at 400 eV": -36.7, "Pd_sv_GW and Tl_sv_GW at 900 eV": 6.6}}, {"distance_Å": 1.3, "all_electrons_eV": 85.26, "VASP_eV": {"Pd and Tl at 400 eV": -0.453, "Pd_pv and Tl_d at 400 eV": 57.82, "Pd_sv_GW and Tl_sv_GW at 900 eV": 88.83}, "error_in_%": {"Pd and Tl at 400 eV": -100.5, "Pd_pv and Tl_d at 400 eV": -32.2, "Pd_sv_GW and Tl_sv_GW at 900 eV": 4.2}}, {"distance_Å": 1.4, "all_electrons_eV": 55.28, "VASP_eV": {"Pd and Tl at 400 eV": 0.667, "Pd_pv and Tl_d at 400 eV": 40.96, "Pd_sv_GW and Tl_sv_GW at 900 eV": 56.75}, "error_in_%": {"Pd and Tl at 400 eV": -98.8, "Pd_pv and Tl_d at 400 eV": -25.9, "Pd_sv_GW and Tl_sv_GW at 900 eV": 2.7}}, {"distance_Å": 1.5, "all_electrons_eV": 35.25, "VASP_eV": {"Pd and Tl at 400 eV": 1.765, "Pd_pv and Tl_d at 400 eV": 28.7, "Pd_sv_GW and Tl_sv_GW at 900 eV": 35.85}, "error_in_%": {"Pd and Tl at 400 eV": -95.0, "Pd_pv and Tl_d at 400 eV": -18.6, "Pd_sv_GW and Tl_sv_GW at 900 eV": 1.7}}, {"distance_Å": 1.6, "all_electrons_eV": 21.94, "VASP_eV": {"Pd and Tl at 400 eV": 2.276, "Pd_pv and Tl_d at 400 eV": 19.45, "Pd_sv_GW and Tl_sv_GW at 900 eV": 22.18}, "error_in_%": {"Pd and Tl at 400 eV": -89.6, "Pd_pv and Tl_d at 400 eV": -11.3, "Pd_sv_GW and Tl_sv_GW at 900 eV": 1.1}}, {"distance_Å": 1.8, "all_electrons_eV": 7.404, "VASP_eV": {"Pd and Tl at 400 eV": 1.414, "Pd_pv and Tl_d at 400 eV": 7.377, "Pd_sv_GW and Tl_sv_GW at 900 eV": 7.458}, "error_in_%": {"Pd and Tl at 400 eV": -80.9, "Pd_pv and Tl_d at 400 eV": -0.4, "Pd_sv_GW and Tl_sv_GW at 900 eV": 0.7}}, {"distance_Å": 2.0, "all_electrons_eV": 1.291, "VASP_eV": {"Pd and Tl at 400 eV": -0.295, "Pd_pv and Tl_d at 400 eV": 1.394, "Pd_sv_GW and Tl_sv_GW at 900 eV": 1.306}}, {"distance_Å": 2.2, "all_electrons_eV": -1.102, "VASP_eV": {"Pd and Tl at 400 eV": -1.499, "Pd_pv and Tl_d at 400 eV": -1.065, "Pd_sv_GW and Tl_sv_GW at 900 eV": -1.099}}, {"distance_Å": 2.4, "all_electrons_eV": -1.884, "VASP_eV": {"Pd and Tl at 400 eV": -2.017, "Pd_pv and Tl_d at 400 eV": -1.877, "Pd_sv_GW and Tl_sv_GW at 900 eV": -1.883}}]}, "run_times": ["a free atom's levels in PySCF, in r²SCAN and then Hartree–Fock, to choose its frozen core, 2 runs (1 atoms): 4 to 9 s each on 16 vCPUs (AMD EPYC).", "all-electron runs of a free atom in PySCF: a search of its configurations in r²SCAN, and then LDA, PBE0, ωB97M-V, Hartree–Fock, MP2 and CCSD(T), 2 runs (1 atoms): 54 to 70 s each on 16 vCPUs (AMD EPYC).", "all-electron runs of the pair at each distance in PySCF: a search of its configurations in r²SCAN, and then LDA, PBE0, ωB97M-V, Hartree–Fock, MP2 and CCSD(T) (2 atoms): 6,582 s on 32 vCPUs (AMD EPYC).", "a search of the pair's configurations, in all-electron Hartree–Fock in PySCF (2 atoms): 3,691 s on 32 vCPUs (AMD EPYC).", "all-electron runs of a free atom in PySCF, from each high-spin filling of its s and d orbitals: r²SCAN, LDA, PBE0, ωB97M-V, Hartree–Fock, MP2 and CCSD(T) (1 atoms): 49 s on 16 vCPUs (AMD EPYC).", "all-electron r²SCAN single points without spin in PySCF, of the pair and its atoms (2 atoms): 455 s on 16 vCPUs (AMD EPYC)."]}